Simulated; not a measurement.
{"formula": "MgO", "space_group": "Fm-3m", "property": "the optical frequencies, with the atoms that move in each", "method": {"name": "lattice dynamics at Γ, starting from the crystal as relaxed in rev-vdW-DF2", "program": "VASP 6.6.1", "run_in": "rev-vdW-DF2", "as_run": ["VASP calculated the vibrations at Γ from displacements in rev-vdW-DF2, for the relaxed crystal."], "in_general": "The harmonic frequencies at the zone centre of the primitive cell are calculated in the ground state's own method and magnetic order, for a metal or an insulator. They leave out the longitudinal shift, anharmonicity and the rest of the zone, so they can't show that a crystal is stable. Against 15 or more crystals' measurements, r²SCAN's and HSE06's highest frequency was typically 2 or 3% off, more if soft. Our DFT code gives the force constants, or VASP the forces on displaced atoms, from which our own scripts take them. The scripts impose the crystal's symmetry and the acoustic sum rule, and find the modes."}, "notes": ["VASP calculated the vibrations at Γ from displacements in rev-vdW-DF2, for the relaxed crystal."], "structure": {"cell": {"a": 4.231}, "sites": [["Mg", "4a", 0, 0, 0], ["O", "4b", 0.5, 0.5, 0.5]], "relaxed_in": "rev-vdW-DF2", "starting_structure": "a measured one from the Crystallography Open Database"}, "values": {"lowest_optical_vibration_at_Γ_in_cm⁻¹": 382, "highest_vibration_at_Γ_without_the_longitudinal_shift_in_cm⁻¹": 382}, "notes_on_the_results": {"notes": ["Optical vibrations at Γ in cm⁻¹: 382 (×3). Its kinetic energy is 60% O and 40% Mg. In a polar crystal these are the transverse frequencies.", "Each element's frequency in cm⁻¹, if one of its atoms moved in every primitive cell, all in step, with the other atoms held, as a root mean square over sites and directions: Mg 241 and O 297. That leaves out the forces between an atom and its own copies, the nearest 3.0 Å away, so an atom that moved alone could be far faster. The root mean square of all the frequencies at Γ, with the three acoustic ones as zero, is 270 cm⁻¹."]}, "run_times": {"this_calculation": ["VASP, rev-vdW-DF2 forces in one displaced cell for Γ phonons, 2 runs (2 atoms, 8×8×8 k-mesh): 17 to 18 s each on 16 vCPUs (AMD EPYC)."]}}